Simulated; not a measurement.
{"formula": "ScVSbO6", "space_group": "C2/c", "property": "phonon spectrum", "method": {"name": "harmonic phonons by finite displacements in r²SCAN+U", "program": "The DFT code for the forces and phonopy 4.13 for the interpolation, with our own scripts for the force constants and sums", "known_error": "In our tests of r²SCAN on magnetic insulators, mostly with a U, the highest optical frequency at Γ, without any longitudinal shift, was typically 1% from the measured one and at worst 35% (17 crystals), and the entropy, which lacks the spins' part, up to 22% too low (4)."}, "notes": ["The force constants are from frozen waves at 6 distinct wavevectors, on a superlattice that is at least 10 Å across.", "The LO–TO splitting is from Born charges and ε∞ found by perturbation theory with PBEsol+U, on the crystal as relaxed in PBEsol+U, with a U of 2.4 eV on V, so the longitudinal modes and the highest frequency are less sure than the rest.", "The optical frequencies at Γ are without the shift of the longitudinal modes.", "The sums over the modes are given whether or not the crystal survives to each temperature, and leave out anharmonicity, thermal expansion and the spins' part.", "An instability between the calculated wavevectors could be missed, as could a weak one to a uniform strain.", "The Debye temperature is that of a Debye spectrum with the same mean frequency, and can lie far from the usual one, which rests on the sound waves.", "The dispersion's lines are in the reciprocal axes of the conventional cell, and run from Γ up to the wave that doubles the primitive cell. A point with * is interpolated, which is least sure for the lowest branches, and can make a real mode imaginary. At ζ = 0 the longitudinal modes have their shift for that direction.", "Wavevectors q are in the reciprocal axes of the conventional cell. After ≡ comes the shortest equivalent one.", "The values leave out spin–orbit coupling.", "The remaining notes are on the crystal's structure and ground state.", "r²SCAN+U can choose the wrong magnetic order, or give one to a crystal that really has none.", "A U can give moments to a compound with one d electron that really has none, as it does the metal SrVO₃, and VO₂, whose ions really pair.", "With a U, an order of the d orbitals can distort a crystal far more than it really does."], "caution": "Some of these results are doubtful; see the notes after them.", "values": {"has_imaginary_modes": false, "highest_frequency_cm-1": 746, "optical_frequencies_at_gamma_cm-1": [117, 118, 120, 127, 178, 193, 196, 228, 229, 233, 238, 251, 281, 282, 286, 302, 305, 316, 318, 326, 358, 368, 370, 372, 374, 386, 418, 421, 454, 456, 463, 468, 480, 488, 492, 504, 521, 530, 533, 533, 549, 566, 623, 625, 637, 637, 641, 645, 700, 702, 738], "highest_longitudinal_frequency_at_gamma_cm-1": 746, "frequencies_at_zone_boundary_cm-1": {"q = (0, 0, 1/2)": [73, 73, 77, 77, 108, 108, 142, 142, 211, 211, 231, 231, 252, 252, 256, 256, 300, 300, 301, 301, 320, 320, 347, 347, 370, 370, 377, 377, 407, 407, 434, 434, 464, 464, 485, 485, 489, 489, 525, 525, 533, 533, 541, 541, 624, 624, 638, 638, 641, 641, 701, 701, 739, 739], "q = (1/2, 1/2, 0)": [85, 107, 109, 130, 137, 160, 172, 175, 192, 203, 210, 228, 238, 249, 265, 270, 271, 278, 281, 310, 322, 327, 331, 336, 336, 358, 372, 377, 401, 422, 432, 436, 457, 472, 481, 496, 505, 506, 516, 526, 550, 558, 563, 581, 585, 595, 613, 624, 661, 666, 685, 698, 702, 727], "q = (1, 0, 0) ≡ (0, 1, 0)": [91, 97, 116, 122, 147, 151, 162, 180, 184, 196, 215, 218, 236, 236, 242, 266, 267, 278, 282, 302, 316, 325, 328, 336, 340, 354, 367, 379, 413, 422, 428, 451, 454, 468, 473, 475, 519, 525, 525, 532, 546, 558, 568, 588, 600, 606, 607, 630, 649, 655, 670, 681, 703, 708], "q = (1/2, 1/2, 1/2)": [100, 107, 114, 118, 146, 148, 184, 185, 194, 194, 208, 214, 238, 245, 252, 253, 285, 287, 296, 310, 317, 323, 337, 338, 342, 352, 374, 377, 411, 416, 430, 432, 464, 472, 490, 494, 499, 516, 522, 525, 536, 539, 565, 576, 594, 598, 618, 623, 664, 664, 689, 694, 707, 721], "q = (1, 0, 1/2) ≡ (0, 1, 1/2)": [108, 108, 119, 119, 134, 134, 175, 175, 192, 192, 225, 225, 232, 232, 236, 236, 286, 286, 292, 292, 316, 316, 337, 337, 346, 346, 375, 375, 418, 418, 437, 437, 457, 457, 485, 485, 518, 518, 533, 533, 546, 546, 566, 566, 604, 604, 625, 625, 652, 652, 676, 676, 706, 706]}, "dispersion_cm-1": {"(ζ, 0, 0)": {"ζ = 0": [0, 0, 0, 117, 118, 127, 139, 178, 196, 198, 228, 230, 233, 238, 265, 281, 286, 302, 305, 315, 318, 326, 358, 363, 368, 371, 372, 374, 386, 418, 421, 453, 457, 468, 480, 488, 492, 493, 521, 522, 533, 533, 549, 565, 623, 625, 627, 637, 637, 645, 700, 702, 736, 738], "ζ = 1/2*": [99, 111, 117, 122, 142, 154, 159, 178, 178, 212, 217, 225, 245, 245, 259, 264, 266, 273, 297, 306, 326, 329, 335, 341, 346, 362, 365, 374, 406, 419, 430, 438, 450, 462, 485, 491, 502, 513, 519, 531, 552, 555, 560, 570, 590, 596, 614, 625, 664, 668, 690, 691, 703, 730], "ζ = 1": [91, 97, 116, 122, 147, 151, 162, 180, 184, 196, 215, 218, 236, 236, 242, 266, 267, 278, 282, 302, 316, 325, 328, 336, 340, 354, 367, 379, 413, 422, 428, 451, 454, 468, 473, 475, 519, 525, 525, 532, 546, 558, 568, 588, 600, 606, 607, 630, 649, 655, 670, 681, 703, 708]}, "(0, ζ, 0)": {"ζ = 0": [0, 0, 0, 117, 118, 120, 127, 178, 193, 197, 229, 232, 233, 247, 251, 281, 282, 286, 305, 315, 316, 326, 342, 358, 370, 372, 374, 374, 393, 418, 453, 456, 457, 463, 480, 488, 492, 504, 521, 530, 532, 533, 549, 566, 611, 625, 637, 637, 641, 645, 666, 702, 702, 738], "ζ = 1/2*": [71, 81, 104, 116, 129, 134, 136, 164, 200, 203, 211, 227, 232, 246, 252, 254, 270, 285, 294, 304, 312, 324, 345, 347, 356, 366, 374, 383, 410, 419, 438, 449, 456, 465, 468, 480, 506, 518, 528, 529, 543, 543, 562, 569, 598, 619, 629, 637, 647, 651, 666, 687, 705, 722], "ζ = 1": [91, 97, 116, 122, 147, 151, 162, 180, 184, 196, 215, 218, 236, 236, 242, 266, 267, 278, 282, 302, 316, 325, 328, 336, 340, 354, 367, 379, 413, 422, 428, 451, 454, 468, 473, 475, 519, 525, 525, 532, 546, 558, 568, 588, 600, 606, 607, 630, 649, 655, 670, 681, 703, 708]}, "(0, 0, ζ)": {"ζ = 0": [0, 0, 0, 117, 118, 127, 133, 178, 195, 196, 228, 231, 238, 251, 273, 281, 282, 286, 302, 305, 318, 326, 358, 362, 368, 371, 372, 374, 386, 418, 421, 453, 461, 468, 479, 480, 488, 492, 521, 528, 533, 533, 533, 549, 623, 625, 637, 637, 638, 645, 700, 702, 727, 738], "ζ = 1/4*": [39, 40, 59, 103, 106, 124, 137, 163, 200, 206, 226, 235, 241, 249, 269, 272, 281, 294, 303, 310, 319, 325, 344, 357, 370, 370, 376, 377, 393, 416, 425, 446, 462, 466, 483, 483, 488, 491, 522, 528, 532, 533, 536, 547, 624, 625, 637, 638, 638, 644, 700, 701, 732, 740], "ζ = 1/2": [73, 73, 77, 77, 108, 108, 142, 142, 211, 211, 231, 231, 252, 252, 256, 256, 300, 300, 301, 301, 320, 320, 347, 347, 370, 370, 377, 377, 407, 407, 434, 434, 464, 464, 485, 485, 489, 489, 525, 525, 533, 533, 541, 541, 624, 624, 638, 638, 641, 641, 701, 701, 739, 739]}}, "density_of_states": {"bin_width_cm-1": 40, "percent_of_modes": [0, 1, 6, 5, 4, 8, 8, 6, 9, 5, 6, 6, 7, 8, 4, 6, 4, 5, 1]}, "mean_frequency_cm-1": 393, "mean_frequency_by_element_cm-1": {"Sc": 240, "V": 317, "Sb": 230, "O": 459}, "debye_temperature_of_the_mean_frequency_K": 755, "widest_gap_cm-1": 0, "zero_point_energy_meV_per_atom": 73.2, "vibrational_free_energy_meV_per_atom": {"50 K": 73, "100 K": 72, "200 K": 66, "298 K": 52, "600 K": -23, "1000 K": -178}, "vibrational_entropy_J_per_K_mol_atoms": {"50 K": 0.6, "100 K": 3.1, "200 K": 9.8, "298 K": 16.2, "600 K": 30.9, "1000 K": 42.9}, "isochoric_heat_capacity_J_per_K_mol_atoms": {"50 K": 1.7, "100 K": 6.0, "200 K": 13.8, "298 K": 18.3, "600 K": 22.9, "1000 K": 24.2}, "isochoric_specific_heat_at_298_K_J_per_g_K": 0.524, "mean_on_site_force_constant_N_per_m": {"Sc": 177, "V": 378, "Sb": 577, "O": 222}, "rms_displacement_along_one_axis_at_298_K_Å": {"Sc": 0.07, "V": 0.064, "Sb": 0.058, "O": 0.072}, "rms_displacement_along_one_axis_at_0_K_Å": {"Sc": 0.043, "V": 0.038, "Sb": 0.03, "O": 0.053}, "rms_displacement_by_axis_at_298_K_Å": {"Sc": {"a": 0.07, "b": 0.073, "c": 0.065}, "V": {"a": 0.059, "b": 0.057, "c": 0.074}, "Sb": {"a": 0.052, "b": 0.056, "c": 0.065}, "O": {"a": 0.07, "b": 0.071, "c": 0.074}}}, "structure": {"cell": {"a": 5.007, "b": 8.902, "c": 9.111, "beta": 90.72}, "sites": [["Sc", "4a", 0, 0, 0], ["V", "4e", 0, 0.3375, 0.25], ["Sb", "4e", 0, 0.664, 0.25], ["O", "8f", 0.1491, 0.4955, 0.1336], ["O", "8f", 0.1692, 0.1719, 0.1328], ["O", "8f", 0.184, 0.1754, 0.6352]], "relaxed_in": "r²SCAN+U (U = 1 eV on V)", "starting_structure": "a calculated one from the Alexandria database"}, "ground_state": {"method": "r²SCAN+U", "program": "dft", "energy_above_hull_meV_per_atom": 71, "magnetic_order": "ferromagnetic", "kind_of_order_is_decided_in_this_method": false}, "notes_on_the_results": {"notes": ["The zone's boundary is listed only where a wave doubles the cell. The softest mode there has 43% of its kinetic energy on Sb, 28% on O, 16% on V and 12% on Sc, and moves the atoms mostly along b.", "The spectrum has no gap wider than 6 cm⁻¹.", "The forces are those of its calculated ferromagnetic order at 0 K.", "Its d or f orbitals are ordered, and how its modes split depends on which of their states the search found.", "The remaining notes are on the crystal's structure and ground state.", "The crystal's relaxation began in space group P-31c with 18 atoms in the primitive cell, and didn't keep that symmetry.", "The magnetic order is undecided, since the lowest states are too close to rank with confidence.", "The gap depends on the order: in r²SCAN+U and on the same k-points, another state, with opposed spins and no net moment, has a gap that is 0.16 eV wider."]}, "run_times": {"this_property": ["r²SCAN+U single point, 134 runs (spin-polarised): from 16 s (18 atoms, 128 k-points) to 3.4 min (36 atoms, 64 k-points) on 16 vCPUs, summing to 2.3 h.", "PBEsol+U single point, 4 runs (18 atoms, spin-polarised): from 8 s to 18 s (both of those: 48 k-points) on 4 vCPUs, summing to 51 s.", "PBEsol+U search for the lowest filling of the orbitals, 2 runs (18 atoms, 18 k-points, spin-polarised, light settings): 11 s to 1.9 min each on 4 vCPUs (Intel Xeon).", "PBEsol+U relaxation, 2 runs (18 atoms, spin-polarised): 14 s (48 k-points, 9 steps) and 17 s (180 k-points, 2 steps) on 16 vCPUs (AMD EPYC).", "PBEsol+U single point with band energies, 3 runs (18 atoms, 180 k-points, spin-polarised): from 7 s (bands at 10 k-points) to 16 s (bands at 80 k-points) on 16 vCPUs (AMD EPYC), summing to 37 s.", "PBEsol+U DFPT permittivity and Born charges with their ground state (18 atoms, 108 k-points, further k-points of its own for the field's response, spin-polarised): 89 s on 16 vCPUs (AMD EPYC).", "phonopy, phonon spectrum and thermal properties from given force constants (18 atoms): 9 s on 4 vCPUs (AMD EPYC).", "phonopy, phonon density of states from given force constants (18 atoms): 5 s on 4 vCPUs (AMD EPYC).", "phonopy, phonon dispersion from given force constants (18 atoms): 2 s on 4 vCPUs (AMD EPYC).", "Together these used 38 vCPU-hours."]}}